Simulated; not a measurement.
{"formula": "C12H9I2N3Pb", "space_group": "Cc", "property": "surface energy and band edges", "of": {"face": "(1 0 0)", "terminations": ["0.5 I (out of 2 I), with H at 0.33 Å beneath it as cut", "1.5 I (out of 2 I), with H at 0.46 Å beneath it as cut"]}, "method": {"name": "r²SCAN+rVV10 on a slab", "program": "dft"}, "notes": ["The cut shares one plane's atoms unevenly between the two sides, and a face that ends in a whole plane can have very different values.", "The cut breaks 1.3 Pb–I (3.26 to 3.38 Å) bonds per nm², besides 3.2 H–I (2.78 to 3.06 Å) contacts, for the two new faces together.", "The slab's two sides differ, so its energy and stress are their means, and any pair of numbers is in the order of the terminations.", "The slab is bare and stoichiometric. A learned potential (PET-OMat) chose its cut.", "The values leave out spin–orbit coupling."], "caution": "Some of these results are doubtful; see the notes after them.", "values": {"mean_surface_energy_J_per_m2": null, "ionisation_energy_eV": null, "electron_affinity_eV": null}, "structure": {"cell": {"a": 9.89, "b": 19.403, "c": 8.159, "beta": 115.74}, "sites": [["Pb", "4a", 0.0049, 0.0427, 0.0054], ["C", "4a", 0.0188, 0.3407, 0.0823], ["C", "4a", 0.0345, 0.7869, 0.5939], ["C", "4a", 0.057, 0.277, 0.1857], ["C", "4a", 0.1179, 0.2752, 0.3765], ["C", "4a", 0.1369, 0.1529, 0.3661], ["C", "4a", 0.1574, 0.2132, 0.4671], ["C", "4a", 0.339, 0.2935, 0.0269], ["C", "4a", 0.365, 0.353, 0.1338], ["C", "4a", 0.3749, 0.2303, 0.1101], ["C", "4a", 0.4371, 0.2258, 0.302], ["C", "4a", 0.4656, 0.289, 0.3989], ["C", "4a", 0.4669, 0.1624, 0.3953], ["N", "4a", 0.0326, 0.4014, 0.1683], ["N", "4a", 0.0765, 0.1529, 0.1861], ["N", "4a", 0.4277, 0.3506, 0.3138], ["H", "4a", 0.0097, 0.4456, 0.0964], ["H", "4a", 0.0824, 0.4064, 0.3048], ["H", "4a", 0.1355, 0.3224, 0.4546], ["H", "4a", 0.171, 0.1033, 0.4335], ["H", "4a", 0.2046, 0.2101, 0.6141], ["H", "4a", 0.2898, 0.2991, 0.8803], ["H", "4a", 0.3328, 0.4034, 0.0711], ["H", "4a", 0.3541, 0.1831, 0.0313], ["H", "4a", 0.4425, 0.115, 0.3171], ["I", "4a", 0.2585, 0.0444, 0.862], ["I", "4a", 0.2531, 0.4469, 0.6624]], "relaxed_in": "r²SCAN+rVV10", "starting_structure": "a measured one from the Crystallography Open Database", "slab": {"atoms": 270, "thickness_A": 22.3, "surface_cell": {"a": 8.16, "b": 19.4, "gamma": 90.0}}}, "ground_state": {"method": "r²SCAN+rVV10", "program": "dft", "energy_above_hull_meV_per_atom": 147, "magnetic_order": "none"}, "notes_on_the_results": {"notes": ["As cut, the slab has an electric field inside, from a polar cut or from charge that passes between its sides, and it wasn't relaxed. Another termination of this face needn't have one. Such a field tilts a slab's levels, and makes its energy depend on its thickness. So its figures are unreliable, and none is given as a value.", "The remaining notes are on the crystal's structure and ground state.", "Spin–orbit coupling narrows the gap in r²SCAN+rVV10 little, if at all. In our tests on such compounds of Pb, Bi or Po, that gap was typically 20 to 30% narrower than HSE06's, which may itself be too wide."], "on_the_method": {"known_error": "None applies, since it gives no value."}}, "run_times": {"this_property": ["The learned potential PET-OMat, first guess at the structure, which DFT may not use (54 atoms): 23 s on 4 vCPUs (Intel Xeon).", "The learned potential PET-OMat, screening and relaxations of candidate slabs, 8 runs: from 7 s (at most 128 atoms) to 20 min (at most 200 atoms, 7 faces) on 16 vCPUs, summing to 49 min.", "r²SCAN+rVV10 single point, 20 runs: from 8 s (54 atoms, 20 k-points) to 13 min (270 atoms, 21 k-points, cell with vacuum) on 16 vCPUs, summing to 49 min.", "r²SCAN+rVV10 relaxation in a fixed cell, 5 runs (4 k-points, cell with vacuum): from 49 s (108 atoms, 15 steps) to 10 min (270 atoms, 10 steps) on 16 vCPUs, summing to 30 min.", "r²SCAN+rVV10 single point with band energies, 3 runs: from 22 s (54 atoms, 20 k-points, bands at 1 k-point) to 9.1 min (270 atoms, 4 k-points, bands at 14 k-points, cell with vacuum) on 16 vCPUs (Intel Xeon), summing to 15 min.", "HSE06 single point with band energies (54 atoms, 20 k-points, bands at 2 k-points): 2.0 min on 32 vCPUs (Intel Xeon).", "HSE06 single point (162 atoms, 1 k-point, cell with vacuum): 2.0 min on 16 vCPUs (Intel Xeon).", "Together these used 39 vCPU-hours.", "These runs were for 8 cuts of its faces together."]}}